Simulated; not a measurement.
{"formula": "C13H11ClF3NO2", "space_group": "P-1", "property": "band gap", "method": {"name": "HSE06, without phonons or spin–orbit coupling, but for the values that name the coupling", "program": "dft", "known_error": "In our tests on crystals of molecules or rare-gas atoms, HSE06's gap was 2 to 4.6 eV narrower than our G₀W₀'s and 3.8 narrower than one measured band gap, though 0.3 above one edge of absorption."}, "notes": ["Coordinates of k are in the reciprocal axes of the conventional cell."], "structure": {"cell": {"a": 8.114, "b": 9.148, "c": 9.295, "alpha": 63.65, "beta": 79.99, "gamma": 89.07}, "sites": [["C", "2i", 0.0502, 0.273, 0.2139], ["C", "2i", 0.1016, 0.6296, 0.8112], ["C", "2i", 0.2016, 0.804, 0.0636], ["C", "2i", 0.2059, 0.0955, 0.8537], ["C", "2i", 0.2168, 0.6782, 0.359], ["C", "2i", 0.2194, 0.9292, 0.8948], ["C", "2i", 0.2243, 0.2123, 0.6925], ["C", "2i", 0.2491, 0.8161, 0.1891], ["C", "2i", 0.2464, 0.885, 0.7663], ["C", "2i", 0.262, 0.1666, 0.5671], ["C", "2i", 0.2724, 1.0023, 0.6044], ["C", "2i", 0.4093, 0.6513, 0.8088], ["C", "2i", 0.4319, 0.4812, 0.8299], ["H", "2i", 0.0323, 0.1721, 0.337], ["H", "2i", 0.075, 0.2196, 0.129], ["H", "2i", 0.1576, 0.353, 0.1952], ["H", "2i", 0.1426, 0.6858, 0.093], ["H", "2i", 0.1778, 0.1331, 0.9498], ["H", "2i", 0.2078, 0.3389, 0.6656], ["H", "2i", 0.2811, 0.2572, 0.4406], ["H", "2i", 0.2999, 0.9645, 0.508], ["H", "2i", 0.3557, 0.3909, 0.9426], ["H", "2i", 0.3954, 0.4659, 0.7298], ["H", "2i", 0.4359, 0.5393, 0.168], ["O", "2i", 0.0976, 0.4863, 0.84], ["O", "2i", 0.4731, 0.2601, 0.2036], ["N", "2i", 0.25, 0.715, 0.7999], ["Cl", "2i", 0.3495, 0.9832, 0.1834], ["F", "2i", 0.1134, 0.7198, 0.4633], ["F", "2i", 0.1468, 0.543, 0.366], ["F", "2i", 0.3589, 0.6363, 0.4209]], "relaxed_in": "r²SCAN+rVV10", "starting_structure": "a measured one from the Crystallography Open Database"}, "values": {"band_gap_eV": 4.2, "gap_type": "indirect, but nearly direct", "valence_top_at": "zone-boundary point k = (0.5, 0, 0)", "conduction_bottom_at": "zone-boundary point k = (0.5, 0.5, 0.5)", "least_direct_gap_eV": 4.22, "least_direct_gap_at": "zone-boundary point k = (0.5, −0.5, 0)", "band_gap_with_spin_orbit_eV": 4.2}, "ground_state": {"method": "r²SCAN+rVV10", "program": "dft", "energy_above_hull_meV_per_atom": 291, "band_gap_eV": 3.42, "magnetic_order": "none"}, "notes_on_the_results": {"notes": ["Spin–orbit coupling doesn't change the gap in r²SCAN on this structure, and so is taken not to change HSE06's.", "The remaining notes are on the crystal's structure and ground state.", "Its volume ends 9% smaller than in the measured structure from which it began. The calculation leaves out thermal and zero-point expansion."]}, "run_times": {"this_property": ["HSE06 single point with band energies (62 atoms, 8 k-points, bands at 4 k-points): 20 s on 16 vCPUs (AMD EPYC).", "r²SCAN single point, 2 runs (62 atoms): 13 s (18 k-points) and 40 s (64 k-points) on 16 vCPUs (Intel Xeon).", "r²SCAN single point with band energies, 2 runs (62 atoms, 18 k-points): 18 s (bands at 76 k-points) and 37 s (bands at 67 k-points) on 16 vCPUs.", "r²SCAN+SOC single point with band energies (62 atoms, 18 k-points, with a search for the band edges over many further k-points): 19 s on 16 vCPUs (AMD EPYC).", "Together these used 39 vCPU-minutes.", "Of these, the runs added for a study of the band edges with spin–orbit coupling (methods run: r²SCAN, r²SCAN+SOC) used 34 vCPU-minutes.", "A calculation may also rest on runs that weren't added for it."]}}